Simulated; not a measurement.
{"formula": "Sc5In2Te2", "space_group": "Cmce", "property": "electric field gradients and quadrupole couplings", "method": {"name": "r²SCAN", "program": "dft", "known_error": "In our tests on 74 crystals, none a known magnet or with a U, 83 quadrupole couplings lay typically 10% from the measured ones, but small ones can be far off, and in four salts with nearly degenerate d orbitals Fe's Mössbauer splittings were mostly 1.6 to 3 times too large."}, "notes": ["The gradients are for atoms at rest. Vzz is the tensor's principal value of largest size. A coupling is the size of eQVzz/h, for the isotope's tabulated quadrupole moment Q (Stone, IAEA, INDC(NDS)-0833, 2021). A site's number counts its element's sites in the structure's order.", "Spin–orbit coupling is left out, which can move the gradients at and beside In and Te. In our tests it moved some heavy elements' by next to nothing, and Bi's in Bi₂Se₃ by over half.", "The gradients are those of the magnetic state, whose order, uneven filling of the orbitals or slight distortion can give a site a gradient or an asymmetry that the structure's symmetry forbids. Where it makes a site's atoms differ, the largest is given. An NQR line leaves out the hyperfine field of that order, which would split it.", "The remaining notes are on the crystal's structure and ground state.", "r²SCAN can give a metal moments that are too large, or that the real one lacks, and can choose the wrong order."], "caution": "Some of these results are doubtful; see the notes after them.", "structure": {"cell": {"a": 14.63, "b": 7.7, "c": 7.691}, "sites": [["Sc", "4a", 0, 0, 0], ["Sc", "16g", 0.134, 0.1658, 0.3327], ["In", "8f", 0, 0.1329, 0.6313], ["Te", "8d", 0.2039, 0, 0]], "relaxed_in": "r²SCAN", "starting_structure": "a guess, made by putting other elements into another crystal's structure, and relaxing or resizing it with learned potentials"}, "values": {"sites": {"Sc1": {"Vzz_1e21_V_per_m2": 4.25, "asymmetry": 0.22, "isotope": "45Sc", "quadrupole_coupling_size_MHz": 22.6, "highest_NQR_line_MHz": 4.82}, "Sc2": {"Vzz_1e21_V_per_m2": 1.05, "asymmetry": 0.76, "isotope": "45Sc", "quadrupole_coupling_size_MHz": 5.59, "highest_NQR_line_MHz": 1.12}, "In": {"Vzz_1e21_V_per_m2": 7.88, "asymmetry": 0.0, "Vzz_axis": "towards a neighbouring In", "isotope": "115In", "quadrupole_coupling_size_MHz": 147, "highest_NQR_line_MHz": 24.5}, "Te": {"Vzz_1e21_V_per_m2": 2.94, "asymmetry": 0.62}}}, "ground_state": {"method": "r²SCAN", "program": "dft", "energy_above_hull_meV_per_atom": 8, "magnetic_order": "ferromagnetic"}, "notes_on_the_results": {"notes": ["Among the atoms of In, Vzz lies along 2 different directions.", "By Löwdin's projections, In's p orbital along the axis of Vzz holds 0.84 electrons, and the two across it 1.05 each on average. These counts move charge from anions to cations, so they compare only between sites with like neighbours, and to about 0.03 electron. In our tests such counts followed large changes of a gradient, but not always those of about 10%.", "At Sc1, Sc2 and Te, a coarser mesh of k-points may change the gradient by up to a quarter, or by 0.04 × 10²¹ V/m² where it is small."]}, "run_times": {"this_property": ["r²SCAN single point with electric field gradients, 2 runs (18 atoms, spin-polarised): 81 s (200 k-points) and 4.1 min (432 k-points) on 16 vCPUs.", "r²SCAN single point (18 atoms, 200 k-points, spin-polarised): 78 s on 16 vCPUs (AMD EPYC).", "Together these used 1.8 vCPU-hours."]}}